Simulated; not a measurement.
{"formula": "C5H4ClNO3S", "space_group": "P2_1/c", "property": "refractive index and optical absorption", "method": {"name": "r²SCAN+rVV10 by independent particles, moved to HSE06's gap, without excitons, local fields, phonons or spin–orbit coupling", "program": "dft", "known_error": "In our tests on three crystals of molecules or rare-gas atoms the refractive index was 6 to 9% too high, partly because their relaxed cells are denser than the measured ones."}, "notes": ["Local fields, which are strong in a molecule or a molecular ion, would lower the index most along its bonds, and can halve the birefringence, though they hardly changed a carbonate's.", "The onsets rest on HSE06's gap, which is too narrow in such crystals, and leave out excitons, which lower a real edge and so take back much of that error, or reverse it. In our two tests, that gap lay 0.3 and 0.4 eV above the measured edge of absorption.", "Coordinates of k are in the reciprocal axes of the conventional cell.", "The remaining notes are on the crystal's structure and ground state.", "In a crystal of molecules, the gap in r²SCAN+rVV10 was typically 35 to 45% narrower than by G₀W₀ in our tests."], "structure": {"cell": {"a": 7.1, "b": 6.6, "c": 14.607, "beta": 111.37}, "sites": [["C", "4e", 0.0176, 0.2307, 0.4031], ["C", "4e", 0.0861, 0.7107, 0.1978], ["C", "4e", 0.0913, 0.7239, 0.0361], ["C", "4e", 0.297, 0.6919, 0.2361], ["C", "4e", 0.3952, 0.681, 0.1703], ["H", "4e", 0.0221, 0.7394, 0.9572], ["H", "4e", 0.1795, 0.247, 0.9332], ["H", "4e", 0.3658, 0.6843, 0.0244], ["H", "4e", 0.4434, 0.1614, 0.3067], ["O", "4e", 0.3473, 0.1662, 0.1294], ["O", "4e", 0.3731, 0.0168, 0.8942], ["O", "4e", 0.3945, 0.6491, 0.91], ["N", "4e", 0.2915, 0.6946, 0.0736], ["S", "4e", 0.4441, 0.6694, 0.3653], ["Cl", "4e", 0.0519, 0.2062, 0.2279]], "relaxed_in": "r²SCAN+rVV10", "starting_structure": "a measured one from the Crystallography Open Database"}, "values": {"refractive_index_at_long_wavelengths": 1.8, "electronic_permittivity": 3.22, "refractive_index_at_589_nm": 1.83, "refractive_index_at_589_nm_by_polarisation": {"along b": 1.6, "at 44° from a": 1.87, "at 23° from c": 2.01}, "birefringence_at_long_wavelengths": 0.366, "birefringence_at_589_nm": 0.406, "abbe_number": 28, "onset_of_direct_absorption_at_1_per_μm_eV": 4.47, "onset_above_band_gap_eV": 0.19, "onset_of_direct_absorption_at_10_per_μm_eV": 5.03, "direct_absorption_at_589_nm_per_μm": 0, "efficiency_of_an_ideal_solar_cell_0.5_μm_thick_by_direct_absorption_percent": 0.0}, "ground_state": {"method": "r²SCAN+rVV10", "program": "dft", "energy_above_hull_meV_per_atom": 272, "magnetic_order": "none"}, "notes_on_the_results": {"notes": ["Every transition is moved up by 1.14 eV, which makes the least direct gap 4.37 eV, as in HSE06. The band gap in HSE06 is 4.28 eV, and without phonons nothing is absorbed between the two.", "The transition across r²SCAN+rVV10's least direct gap, at the zone-boundary point k = (0.5, 0, 0), is forbidden or nearly so: its Kane energy 2|p|²/m is under 0.01 eV. The first transition at that point whose mean Kane energy is 1 eV or more lies 0.66 eV higher.", "The polarisations' onsets lie close together: their spread, from where one reaches 1 per μm to where all do, is 0.06 eV.", "Up to 11 eV, the mean ε₂, smoothed by 0.1 eV, has peaks of 3.6 at 5.3 eV, 3.6 at 6.2 eV and 1.1 at 8.6 eV."]}, "run_times": {"this_property": ["HSE06 single point with band energies (60 atoms, 8 k-points, bands at 5 k-points): 63 s on 16 vCPUs (Intel Xeon).", "r²SCAN+rVV10 single point with independent-particle optics (60 atoms, 24 k-points, 271 bands, k·p interpolation between the k-points): 31 s on 16 vCPUs (AMD EPYC).", "r²SCAN+rVV10 single point with independent-particle optics (60 atoms, 24 k-points, 1 k-point for the optics, 86 empty bands): 19 s on 16 vCPUs (AMD EPYC).", "Together these used 30 vCPU-minutes."]}}